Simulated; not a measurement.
{"film": "amorphous In–Ga–Zn oxide (In:Ga:Zn = 1:4:1)", "defect": "one Cl in place of an O", "series": "Cl atoms in place of O in amorphous In–Ga–Zn oxide (In:Ga:Zn = 1:4:1), from site to site", "method": "Plane-wave PAW DFT in our DFT code, at the one k-point (¼, ¼, ¼) and at the film's own fixed lattice. r²SCAN found the structures, with the middle of a smooth cutoff at 330 eV in the searches and then at 540 eV. HSE06, DD-PBE0 and HISS are single points at those structures, at 510 eV. DD-PBE0 has 1/ε∞ = 0.294 of exact exchange, by the film's calculated ε∞, and HISS is a double range-separated hybrid. An even number of electrons was relaxed without spin, and then tested for a lower magnetic state in r²SCAN, but not in the hybrids. \"HSE06, relaxed\" is no single point, but has each structure converged again in HSE06. At each charge DFT relaxed starting structures about the site. Where a first round of those gave a form of the wanted sort, with an even number of electrons, a learned potential proposed more. The lowest form of that sort was taken, which needn't be the lowest in the cell. Where hops were searched, it then settled, step by step, into any lower minimum that it reaches with its charge kept, either over less than 0.2 eV or, if that minimum is no hop away, by a way no higher than its lowest hop. The film wasn't annealed about it. At +1 it's the ion Cl⁻ at the chosen O's site, or within 2.5 Å of it. At −1, r²SCAN searched for a form that traps two further electrons on metals, of which one lies within 4.2 Å of that site or of the ion. Where there is none, or the level (+1/−1) lies over the conduction edge, it's a shallow donor as far as this search shows, and any such trap is at most metastable. Its starts had the ion at or beside its site, so that form and level are for an ion that has had no time to diffuse away. Parting into a neutral vacancy and a distant ion is often lower, and is estimated apart, where both were calculated. That adds the vacancy's formation energy to that of the added ion that is its cell's lowest in r²SCAN, with no interaction or barrier. Charge 0 wasn't searched, since all three traps of one electron that we tested gave it to the band in a larger cell. A formation energy has the Fermi level at the same method's conduction edge, counts Cl from ½Cl₂ and O from ½O₂ at rest, and has Kumagai and Oba's correction for a charge's images. A level (q/q′) is the Fermi level at which those charges' lowest forms tie. Unless they say otherwise, levels are counted from the same method's conduction edge in the perfect cell, with its atoms at rest, so a positive one is in the band. The valence edge is that cell's highest filled level, and a level under it means that the holes would rather be in the band. Two charges' forms may lie at different places, and what is calculated from both then includes the energy of that move. The edges are from a 2×2×2 mesh through Γ. Electrons that spread over more than a quarter of the atoms are the band's, and give no value. Atoms' charges and spins, lengths and harmonic wavenumbers are r²SCAN's, the last with all but the defect's own atoms held. A free energy adds the ideal gases, those atoms' modes and an O₂'s spin states, less the chosen O's three modes for each O of the film that those atoms include or replace, and no other change in the film's vibrations or edges. To see whether the glass itself had relaxed, each of r²SCAN's forms was undone and relaxed, which can miss a gain. A form one hop away wasn't, and may include one. It's the end of a hop that was recorded, and others may end lower. In, Ga and Zn count as bonded to O, F or N within 2.65, 2.35 and 2.5 Å, and to Cl within 0.35 more. Two anions are bonded within 2.1 Å, or 2.3 with Cl. A metal's count of O leaves out an added O₂. Its bond to O is broken or made if it passes that length by 0.15 Å on both sides. Coordinates are in Å from the middle of the defect's anions, or from the O that has most of a lone hole, as are a form's distances to the chosen site and to other forms. The film's change leaves out any atom that is added or taken out, with its bonds.", "film's_making": "The film is modelled by 8 cubic, periodic and stoichiometric cells of 174 atoms, with no surface and no hydrogen of their own. A learned potential cooled each from a melt, at 10 K/ps from 1,900 to 700 K, at no pressure. r²SCAN relaxed the cells to zero pressure, though a cube keeps a shear stress of about 1 GPa, and aged them: it put a vacancy (neutral, and +2) or a proton at each O, or a hydride beside each metal atom, relaxed, undid that and relaxed again, and kept any form that was over 0.04 eV lower with no O–O or metal–metal bond. A wider search can still find lower ones. A sputtered or ALD film isn't made so, and its structure may differ.", "known_errors": "At 30 sites of ten such defects in three compositions, r²SCAN's search was repeated with up to twice the starts and other random shakes. Of their 55 forms, 51 kept their energy within 0.05 eV. The other four differed by 0.3 to 0.5 eV (20 to 35% of r²SCAN's mean gap), two each way, so a search can miss a lower form. The two that fell were among the five traps beside F or Cl, so the level (+1/−1) may well be too high, there by 0.15 eV. In cells four times as large, relaxed again in r²SCAN at the lower cutoff and with no new search, 55 formation energies moved by 0.13 eV, and 39 levels by 0.12 (root mean squares; both about 9% of that gap). Those of charged added O, of two holes and of two trapped electrons moved by up to 0.5. At the same structures, 16 r²SCAN levels differed in VASP by 0.04 eV, and 47 formation energies by 0.08 (root mean squares; 3 and 6% of that gap). At 15 sites this defect's formation energy at +1 was higher there, by 0.13 eV (9%) on average, for a reason that we haven't traced. From each method's conduction edge, 27 two-electron levels of added O, and of N, F or Cl in an O's place, lay on average 0.60 eV higher in r²SCAN than in the RPA with G₀W₀'s edge, and 0.42 higher in HSE06 (20 and 14% of G₀W₀'s gap). DD-PBE0's and HISS's differed from the RPA's by 2 and 4% of it (root mean squares).", "lab_check": "No energy or level of this defect in an amorphous film was compared with a measurement, so those and their trends with composition are unchecked. In crystals, the enthalpies of making ZnCl₂, GaCl₃ and InCl₃ from their metals' oxides and Cl₂, with O₂ given off, were compared with measured ones, at 298 K and with r²SCAN's harmonic modes. HSE06's were 0.06 eV off for each Cl (a root mean square; 25% of these small enthalpies), within our bar of 0.2 eV, r²SCAN's 28%, DD-PBE0's 24% and HISS's 9%. HSE06's changes between metals were off by 12% of the measured changes, within our bar of 50%. None has dispersion, which would lower these open crystals, so errors may cancel there. HSE06's gap of amorphous InGaZnO₄ is 21% under measured ones, and DD-PBE0's and HISS's are 8 to 9% over.", "cell": {"atoms": "In12 Ga48 Zn12 O102", "side_Å": 12.87, "film's_density_g/cm³": 5.53}, "site": "cell 4, site 108 (Ga3), an O that was chosen at random, apart from its cell's others", "that_O_in_the_perfect_film": {"its_metals_(and_how_many_O_each_has)": "Ga at 1.88 Å (4 O), Ga at 1.89 Å (5 O), Ga at 2.00 Å (5 O)", "Bader_charge_e": -1.34, "electron's_potential_energy_over_the_mean_at_O_eV": -0.09, "atoms_within_3.5_Å_of_it_xyz": "O 0.00 0.00 0.00; Ga 0.17 1.62 0.93; Ga -1.33 -1.13 -0.71; Ga 1.09 -1.04 1.32; O 1.48 0.75 1.89; O 0.04 -2.48 0.50; O -2.13 0.30 -1.65; Zn -0.81 1.52 -2.16; O -1.55 2.15 1.41; O -0.46 -2.16 -2.07; O 0.70 2.98 -0.24; O 2.33 -1.63 -1.38; O 1.06 1.37 -2.66; Ga 0.94 -2.84 -1.08; Ga 2.30 0.04 -2.21; O -2.84 -0.74 1.76; O 0.48 -1.85 2.88"}, "cell's_gap_eV": {"r²SCAN": 1.89, "HSE06": 3.02, "DD-PBE0": 4.16, "HISS": 3.99, "HSE06, relaxed": 3.07}, "calculated_static_permittivity_in_the_correction": 11.9, "charges": [{"charge": "+1", "starting_structures": "25, of which 1 went to another place or bonding", "it_is": "a chloride ion", "its_anions": [{"atom": "Cl", "its_metals_(and_how_many_O_each_has)": "Ga at 2.43 Å (4 O), Zn at 2.48 Å (4 O), Ga at 2.54 Å (4 O), Ga at 2.62 Å (4 O)", "Bader_charge_e": -0.68}], "from_the_chosen_site_Å": 0.67, "film's_change": {"furthest_move": "O by 1.17 Å", "move_over_0.5_Å": "3 O, 3 Ga and 2 Zn", "bonds_broken": "3 Ga–O and 2 Zn–O", "bonds_made": "3 Ga–O and 2 Zn–O"}, "atoms_within_3.5_Å_xyz": "Cl 0.00 0.00 0.00; Ga -1.86 -1.56 -0.11; Zn -1.27 1.32 -1.68; Ga -0.06 1.79 1.80; Ga 0.68 -1.36 2.13; O 0.96 0.46 2.48; Ga 1.98 0.04 -1.86; O -2.54 0.01 -1.02; O 0.74 1.48 -2.20; O -0.75 -2.28 1.35; O 2.03 -1.73 -1.18; O 0.36 2.98 0.41; O 2.79 1.21 -0.67; O -1.08 -2.55 -1.49; O -1.95 1.95 1.91; Ga 0.71 -2.92 -1.69; Ga 1.88 2.82 -0.73; O 2.32 -2.00 1.67", "its_own_atoms'_wavenumbers_cm⁻¹": [272, 263, 186], "formation_energy_eV": {"r²SCAN": 2.12, "HSE06": 2.5, "DD-PBE0": 2.98, "HISS": 3.07, "HSE06, relaxed": 2.53}, "of_which_the_images'_correction_in_r²SCAN_eV": 0.08, "to_add_for_a_free_energy_eV": {"against": "1 bar of Cl₂ and 0.2 bar of O₂"}}, {"charge": "−1", "starting_structures": "52, of which 34 shared their charge with a band, or had no bond to hold it", "it_is": "a chloride ion, with two electrons trapped near it", "its_anions": [{"atom": "Cl", "its_metals_(and_how_many_O_each_has)": "Ga at 2.44 Å (4 O), Zn at 2.55 Å (4 O), Ga at 2.57 Å (4 O)", "Bader_charge_e": -0.68}], "trapped_electrons": {"of_the_highest_filled_level": "Ga with 3 O has 21% (and gains 0.68 e), Ga with 4 O has 17% (and gains 0.54 e)", "closest_of_those_metals": "Ga–Ga at 2.60 Å, against 3.54 in the perfect film"}, "from_the_chosen_site_Å": 2.85, "film's_change": {"furthest_move": "O by 1.96 Å", "move_over_0.5_Å": "2 O, 2 Zn and 3 Ga", "bonds_broken": "3 Ga–O and 2 Zn–O", "bonds_made": "5 Ga–O and 1 Zn–O"}, "atoms_within_3.5_Å_xyz": "Cl 0.00 0.00 0.00; Ga 0.89 -1.76 1.44; Zn 0.06 -0.50 -2.50; Ga 2.27 1.13 0.44; O 2.41 -0.53 1.37; Zn -0.77 2.74 0.44; Ga -1.42 0.47 2.53; O 1.20 2.73 0.05; O -1.55 -1.52 -2.04; O -0.22 -2.97 0.45; O -2.18 1.74 1.23; O 0.02 -1.05 2.98; O 0.30 1.42 -2.84; O -2.83 1.00 -1.48; O 3.06 0.75 -1.14; Ga -1.58 -2.95 -0.79; O 1.32 -2.05 -2.49", "its_own_atoms'_wavenumbers_cm⁻¹": [243, 207, 166], "trapped_electrons'_Kohn–Sham_level_from_the_conduction_edge_eV": {"r²SCAN": -1.04, "HSE06": -1.73, "DD-PBE0": -2.75, "HISS": -2.34, "HSE06, relaxed": -1.74}, "formation_energy_eV": {"r²SCAN": 3.07, "HSE06": 3.17, "DD-PBE0": 2.82, "HISS": 3.41, "HSE06, relaxed": 3.15}, "of_which_the_images'_correction_in_r²SCAN_eV": 0.05, "to_add_for_a_free_energy_eV": {"against": "1 bar of Cl₂ and 0.2 bar of O₂"}}], "between_the_charges'_forms_in_r²SCAN_Å": {"+1 and −1": 2.6}, "levels_from_the_conduction_edge_eV": {"(+1/−1)": {"r²SCAN": 0.48, "HSE06": 0.34, "DD-PBE0": -0.08, "HISS": 0.17, "HSE06, relaxed": 0.31}}, "stablest_of_these_charges_at_the_conduction_edge,_before_any_hop": {"r²SCAN": "+1", "HSE06": "+1", "DD-PBE0": "−1", "HISS": "+1", "HSE06, relaxed": "+1"}, "those_methods_agree_on_it": false, "notes": ["At charge +1, this is the form into which it settled while its hops were searched, 0.25 eV under the first search's lowest in r²SCAN. ", "At charge −1 the ion lies 2.9 Å from its site, so that form may be better seen as an added ion near a neutral vacancy.", "At charge +1, the film doesn't go back once the defect is undone, but in r²SCAN stays 0.18 eV over where it began.", "At charge −1, the film doesn't go back once the defect is undone, but in r²SCAN stays 0.91 eV over where it began.", "In r²SCAN, HSE06, HISS and relaxed HSE06 it's a shallow donor here, unless the ion can leave its site behind, and this form at −1 is at most metastable."], "note_on_the_runs": "A run of rough relaxations has up to four, with the time of all and the steps of the longest.", "run_times": ["rough r²SCAN relaxations of a search, in our DFT code, 52 runs (174 atoms): 99 to 2,053 s each on 4 vCPUs (AMD EPYC, AMD EPYC 9755, Intel Xeon).", "relaxations with a learned potential, and not DFT (174 atoms): 6 s on one shared H100.", "r²SCAN relaxation and single point, in our DFT code, 6 runs (174 atoms): 207 to 300 s each on 8 vCPUs (AMD EPYC, AMD EPYC 9755).", "single points in HSE06, DD-PBE0, HISS, with the search for lower states, in our DFT code, 3 runs (174 atoms): 43 to 64 s each on one H100.", "HSE06 relaxation and single point, in our DFT code, 3 runs (174 atoms): 22 to 36 s each on one H100.", "r²SCAN force constants by finite differences, in our DFT code, 4 runs (174 atoms): 210 to 328 s each on 8 vCPUs (AMD EPYC, AMD EPYC 9755).", "the molecule Cl₂ in each method, with its modes, in our DFT code (2 atoms): 507 s on 8 vCPUs (Intel Xeon).", "the molecule O₂ in each method, in our DFT code (2 atoms): 68 s on one H200.", "rough r²SCAN relaxations of a search, in our DFT code (174 atoms): 8 s on one H200.", "r²SCAN relaxation and single point, in our DFT code (174 atoms): 13 s on one H200.", "single points in HSE06, DD-PBE0, HISS, with the search for lower states, in our DFT code (174 atoms): 36 s on one H200.", "HSE06 relaxation and single point, in our DFT code (174 atoms): 19 s on one H200.", "single points in r²SCAN, HSE06, DD-PBE0, HISS, with the search for lower states, in our DFT code (174 atoms): 114 s on one H200.", "single points in HSE06, with the search for lower states, in our DFT code (174 atoms): 37 s on one H200."]}